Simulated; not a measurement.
{"formula": "Rb5Li6B11O22", "space_group": "C2", "property": "piezoelectric response", "method": {"name": "r²SCAN, from the Berry phases and stresses of strained cells, the Born charges and the vibrations at Γ, at 0 K", "program": "dft", "known_error": "In our tests of r²SCAN on three crystals like wurtzite, d₃₃ was 2 to 20% from the measured one, and a soft crystal's coefficients, or those whose electrons' and atoms' parts largely cancel, can be much further off."}, "notes": ["The coefficients are the independent ones of one domain, in Voigt's notation, with x along a and y in the plane of a and b. e is for a held strain, and d for a free crystal. Both change sign in the inverted crystal.", "The remaining notes are on the crystal's structure and ground state.", "The gap in r²SCAN is typically 20 to 30% too narrow, by our tests."], "caution": "Some of these results are doubtful; see the notes after them.", "values": {"largest_longitudinal_e_C_per_m2": 0.11, "largest_longitudinal_d_pC_per_N": 4.0, "largest_shear_d_pC_per_N": null, "size_of_hydrostatic_d_pC_per_N": null, "largest_longitudinal_g_mV_m_per_N": 66.8, "largest_thickness_coupling_k2_percent": 0.2, "largest_shear_thickness_coupling_k2_percent": null, "largest_clamped_film_e31f_C_per_m2": 0.27, "largest_harvesting_figure_GPa": 1.2, "e_C_per_m2": {"e14": 0.07, "e16": 0.02, "e21": 0.19, "e22": -0.03, "e23": 0.18, "e25": -0.02, "e34": -0.18, "e36": 0.09}, "d_pC_per_N": null, "elastic_constants_GPa": {"C11": 86.0, "C12": 43.0, "C13": 26.9, "C22": 80.8, "C23": 40.7, "C33": 86.7, "C44": 29.4, "C55": 24.0, "C66": 27.6, "C15": 15.4, "C25": 3.5, "C35": 13.6, "C46": 8.8}}, "structure": {"cell": {"a": 11.636, "b": 7.111, "c": 13.756, "beta": 106.98}, "sites": [["Rb", "2a", 0, 0, 0], ["Rb", "4c", 0.1795, 0.145, 0.7873], ["Rb", "4c", 0.2019, 0.3383, 0.4112], ["Li", "4c", 0.0805, 0.5249, 0.5946], ["Li", "4c", 0.2084, 0.3115, 0.046], ["Li", "4c", 0.2254, 0.6758, 0.7678], ["B", "2b", 0, 0.1488, 0.5], ["B", "4c", 0.0053, 0.8547, 0.4093], ["B", "4c", 0.0127, 0.7161, 0.7654], ["B", "4c", 0.0485, 0.4173, 0.164], ["B", "4c", 0.1457, 0.5602, 0.9257], ["B", "4c", 0.1572, 0.9091, 0.3162], ["O", "2b", 0, 0.3376, 0.5], ["O", "2b", 0, 0.7477, 0.5], ["O", "4c", 0.0462, 0.0453, 0.5892], ["O", "4c", 0.0517, 0.5333, 0.2454], ["O", "4c", 0.0629, 0.4119, 0.9144], ["O", "4c", 0.0633, 0.75, 0.6813], ["O", "4c", 0.07, 0.8637, 0.2253], ["O", "4c", 0.1181, 0.7105, 0.8587], ["O", "4c", 0.1305, 0.8771, 0.4067], ["O", "4c", 0.1408, 0.3125, 0.1587], ["O", "4c", 0.2362, 0.4805, 0.6831], ["O", "4c", 0.2504, 0.0558, 0.0012]], "relaxed_in": "r²SCAN", "starting_structure": "a measured one from the Crystallography Open Database"}, "ground_state": {"method": "r²SCAN", "program": "dft", "energy_above_hull_meV_per_atom": 2, "magnetic_order": "none"}, "notes_on_the_results": {"notes": ["Strain coefficients, for a free crystal, as calculated but too unsure to count: d₁₄ = 2.4, d₁₆ = 0.1, d₂₁ = 4.0, d₂₂ = −4.0, d₂₃ = 3.5, d₂₅ = −4.7, d₃₄ = −7.9 and d₃₆ = 5.8 pC/N.", "The longitudinal e is largest in size along (x, y, z) = (0.80, 0.55, 0.25), at +0.11 C/m². Of that, +0.02 comes from the electrons with the atoms held, and +0.09 from the atoms' shifts, to which the vibration at 474 cm⁻¹ (50% O and 41% Li, by kinetic energy) gives +0.08.", "A plate's most nearly longitudinal thickness vibration has a coupling k² of up to 0.2%, with the plate's normal along (x, y, z) = (−0.40, 0.53, 0.75). Along it, the static permittivity with the cell held is 7.2, and the stiffness against stretching is 70 GPa. A shear thickness vibration's k² is too unsure to count as a result, since a small error in the forces would change it by more than a quarter.", "In a film that its substrate holds in the plane, the transverse coefficient e₃₁,f, which is the charge on its faces for a stretch in the plane, is up to 0.27 C/m² in size, with the film's normal along (x, y, z) = (−0.14, 0.71, 0.69). With that normal, e₃₁,f is +0.27 C/m² for a stretch along (x, y, z) = (0.64, 0.60, −0.48), against +0.17 for one across that. Of the +0.27, −0.01 comes from the electrons with the atoms held, and +0.28 from the atoms' shifts. The harvesting figure e₃₁,f²/ε is up to 1.2 GPa, with the normal along (x, y, z) = (−0.11, 0.71, 0.69), where the film's relative permittivity is 6.8.", "The strain coefficients d are too unsure to count one by one, since together they would change by more than a quarter with C₁₁, C₂₂, … C₆₆ each 1 GPa stiffer and the vibrations stiffer by their likely error. Most of that change comes from the vibrations, the lowest of which is at 41 cm⁻¹. So stiffened, the largest shear coefficient would be 6.9 pC/N. The largest longitudinal d is less sensitive, and is 4.0 pC/N in size, with the field along b. A plate's largest voltage coefficient g is less sensitive, and is 66.8 mV m/N in size, with the field along b. The hydrostatic coefficient is too unsure to count as a result, since a small error in the forces would change it by more than a quarter. For a field along the polar axis, in whichever sense gives the larger result, the least of the three principal strain coefficients is −4.0 pC/N.", "Those oversensitive figures came out as follows: the shear k² 2.9%, the largest shear coefficient 9.6 pC/N and the hydrostatic coefficient 3.5 pC/N."]}, "run_times": {"this_property": ["r²SCAN DFPT Γ-point phonons, permittivity and Born charges with their ground state (44 atoms, 24 k-points, further k-points of its own for the field's response): 4.8 min on 16 vCPUs (Intel Xeon).", "r²SCAN single point with Berry-phase polarisation, 9 runs (44 atoms, 4×4×4 k-mesh): 32 to 75 s each on 16 vCPUs (Intel Xeon), summing to 6.7 min.", "Together these used 3.1 vCPU-hours."]}}